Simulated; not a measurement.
{"formula": "NbPd6In", "space_group": "P4/mmm", "property": "Bader charges", "method": {"name": "r²SCAN, with Bader's analysis of the density", "program": "our DFT code", "known_error": "In our tests on over 100 crystals, our DFT code's and VASP's mean charges of an element differed by 0.01 e in the median, and by about 0.3 e at most, in perchlorates, where our DFT code's match a calculation with all the electrons."}, "notes": ["Sites are numbered by element in the order of the structure's list, and are given only where an element's atoms differ by 0.05 e or more.", "A Bader charge is not an oxidation state: in a salt it's usually smaller, and in an alloy it also counts how the atoms share the space.", "Our own script averages the atoms' charges, and gives any maximum of the density on a bond between two like atoms of a non-metal or metalloid to those atoms.", "Electrons between the atoms, as in an electride, count as an atom's unless the density has a maximum there."], "values": {"mean_charges_e": {"Nb": 1.55, "Pd": -0.39, "In": 0.79}, "charges_of_unlike_sites_e": {"Pd1": -0.44, "Pd2": -0.34, "Pd3": -0.39}, "mean_basin_volumes_Å3": {"Nb": 12.6, "Pd": 16.2, "In": 15.0}}, "structure": {"cell": {"a": 3.962, "c": 7.949}, "sites": [["Nb", "1a", 0, 0, 0], ["Pd", "1c", 0.5, 0.5, 0], ["Pd", "1d", 0.5, 0.5, 0.5], ["Pd", "4i", 0, 0.5, 0.2392], ["In", "1b", 0, 0, 0.5]], "relaxed_in": "r²SCAN", "starting_structure": "a calculated one from the Open Quantum Materials Database"}, "ground_state": {"method": "r²SCAN", "program": "our DFT code", "energy_above_hull_meV_per_atom": 0, "magnetic_order": "none"}, "run_times": {"this_property": ["Our DFT code, r²SCAN single point with Bader charges (8 atoms, 810 k-points): 24 s on 4 vCPUs (AMD EPYC)."]}}